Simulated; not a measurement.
{"film": "amorphous In–Ga–Zn oxide (In:Ga:Zn = 1:1:2)", "defect": "an added O₂ molecule", "series": "O₂ molecules in amorphous In–Ga–Zn oxide (In:Ga:Zn = 1:1:2), from site to site", "method": "Plane-wave PAW DFT in our DFT code, at the one k-point (¼, ¼, ¼) and at the film's own fixed lattice. r²SCAN found the structures, with the middle of a smooth cutoff at 330 eV in the searches and then at 540 eV. HSE06, DD-PBE0 and HISS are single points at those structures, at 510 eV. DD-PBE0 has 1/ε∞ = 0.28 of exact exchange, by the film's calculated ε∞, and HISS is a double range-separated hybrid. An even number of electrons was relaxed without spin, and then tested for a lower magnetic state in r²SCAN, but not in the hybrids. \"HSE06, relaxed\" is no single point, but has each structure converged again in HSE06. At each charge DFT relaxed starting structures about the site. Where a first round of those gave a form of the wanted sort, with an even number of electrons, a learned potential proposed more. The lowest form of that sort was taken, which needn't be the lowest in the cell. Where hops were searched, it then settled, step by step, into any lower minimum that it reaches with its charge kept, either over less than 0.2 eV or, if that minimum is no hop away, by a way no higher than its lowest hop. The film wasn't annealed about it. The two added O stay bonded: as a molecule at 0, a superoxide at −1 and a peroxide at −2. Unlike other even forms, the molecule was relaxed with spin, as a triplet, and has to keep at least 1.4 of its spin of 2 on its own atoms. Two separate added O may lie lower, and so may the charge −4, as two oxide ions. The first starts lay within about 3.5 Å of the chosen O, and were followed wherever they relaxed to. No dispersion correction was added, which would lower a molecule's energy in the film. Its turning and rattling are treated as harmonic vibrations, which is crude in a wide void. A formation energy has the Fermi level at the same method's conduction edge, counts O from ½O₂ at rest, and has Kumagai and Oba's correction for a charge's images. A level (q/q′) is the Fermi level at which those charges' lowest forms tie. Unless they say otherwise, levels are counted from the same method's conduction edge in the perfect cell, with its atoms at rest, so a positive one is in the band. The valence edge is that cell's highest filled level, and a level under it means that the holes would rather be in the band. Two charges' forms may lie at different places, and what is calculated from both then includes the energy of that move. The edges are from a 2×2×2 mesh through Γ. Electrons that spread over more than a quarter of the atoms are the band's, and give no value. Atoms' charges and spins, lengths and harmonic wavenumbers are r²SCAN's, the last with all but the defect's own atoms held. A free energy adds the ideal gases, those atoms' modes and an O₂'s spin states, less the chosen O's three modes for each O of the film that those atoms include or replace, and no other change in the film's vibrations or edges. To see whether the glass itself had relaxed, each of r²SCAN's forms was undone and relaxed, which can miss a gain. A form one hop away wasn't, and may include one. It's the end of a hop that was recorded, and others may end lower. In, Ga and Zn count as bonded to O, F or N within 2.65, 2.35 and 2.5 Å, and to Cl within 0.35 more. Two anions are bonded within 2.1 Å, or 2.3 with Cl. A metal's count of O leaves out an added O₂. Its bond to O is broken or made if it passes that length by 0.15 Å on both sides. Coordinates are in Å from the middle of the defect's anions, or from the O that has most of a lone hole, as are a form's distances to the chosen site and to other forms. The film's change leaves out any atom that is added or taken out, with its bonds.", "film's_making": "The film is modelled by 8 cubic, periodic and stoichiometric cells of 162 atoms, with no surface and no hydrogen of their own. A learned potential cooled each from a melt, at 30 K/ps from 1,900 to 700 K, at no pressure. Most compositions were cooled more slowly, but those like this one then tend to crystallise. r²SCAN relaxed the cells to zero pressure, though a cube keeps a shear stress of about 1 GPa, and aged them: it put a vacancy (neutral, and +2) or a proton at each O, or a hydride beside each metal atom, relaxed, undid that and relaxed again, and kept any form that was over 0.04 eV lower with no O–O or metal–metal bond. A wider search can still find lower ones. A sputtered or ALD film isn't made so, and its structure may differ.", "known_errors": "At 30 sites of ten such defects in three compositions, r²SCAN's search was repeated with up to twice the starts and other random shakes. Of their 55 forms, 51 kept their energy within 0.05 eV. The other four differed by 0.3 to 0.5 eV (20 to 35% of r²SCAN's mean gap), two each way, so a search can miss a lower form. In cells four times as large, relaxed again in r²SCAN at the lower cutoff and with no new search, 55 formation energies moved by 0.13 eV, and 39 levels by 0.12 (root mean squares; both about 9% of that gap). Those of charged added O, of two holes and of two trapped electrons moved by up to 0.5. At the same structures, 16 r²SCAN levels differed in VASP by 0.04 eV, and 47 formation energies by 0.08 (root mean squares; 3 and 6% of that gap). From each method's conduction edge, 27 two-electron levels of added O, and of N, F or Cl in an O's place, lay on average 0.60 eV higher in r²SCAN than in the RPA with G₀W₀'s edge, and 0.42 higher in HSE06 (20 and 14% of G₀W₀'s gap). DD-PBE0's and HISS's differed from the RPA's by 2 and 4% of it (root mean squares).", "lab_check": "No energy or level of this defect in an amorphous film was compared with a measurement, so those and their trends with composition are unchecked. We found no sound measured energy of a peroxide of In, Ga or Zn. In crystals, the enthalpies of making Li₂O₂, SrO₂ and BaO₂ from their metals' oxides and O₂ were compared with measured ones, at 298 K and with r²SCAN's harmonic modes. HSE06's were too high by 0.29 eV for each added O (a root mean square; 49% of their size), which misses our bar of 0.2 eV, DD-PBE0's by 49%, HISS's by 41% and r²SCAN's by 27%. HSE06's changes between metals were off by 17% of the measured changes, within our bar of 50%. HSE06's gap of amorphous InGaZnO₄ is 21% under measured ones, and DD-PBE0's and HISS's are 8 to 9% over.", "cell": {"atoms": "In18 Ga18 Zn36 O90", "side_Å": 12.73, "film's_density_g/cm³": 5.67}, "site": "cell 4, site 75, an O that was chosen beside its cell's widest void, though its defect then led to a lower form of the cell", "cell's_gap_eV": {"r²SCAN": 1.37, "HSE06": 2.51, "DD-PBE0": 3.5, "HISS": 3.42, "HSE06, relaxed": 2.57}, "calculated_static_permittivity_in_the_correction": 11.5, "charges": [{"charge": "0", "starting_structures": "28, of which 3 shared their charge with a band, or had another spin on the molecule", "it_is": "a triplet O₂ molecule", "bonds": ["O–O at 1.209 Å"], "its_anions": [{"atom": "O", "its_metals_(and_how_many_O_each_has)": "none", "Bader_charge_e": -0.06, "spin": 0.92}, {"atom": "O", "its_metals_(and_how_many_O_each_has)": "none", "Bader_charge_e": -0.06, "spin": 0.88}], "from_the_chosen_site_Å": 1.73, "film's_change": {"furthest_move": "O by 1.43 Å", "move_over_0.5_Å": "3 O and 2 Zn", "bonds_broken": "1 Ga–O and 2 Zn–O", "bonds_made": "1 In–O and 2 Zn–O"}, "atoms_within_3.5_Å_xyz": "O -0.44 0.17 -0.38; O 0.44 -0.17 0.38; O 1.35 0.23 -2.26; O -2.14 -1.37 0.83; O 0.64 2.62 0.02; Ga -1.15 2.54 -0.23; O -0.59 -2.32 -1.50; O -0.24 -0.34 2.93; O -2.09 1.89 1.21; O 2.80 -1.28 0.23; Ga -2.26 -1.90 -0.93; In -0.64 -2.28 2.00; Ga 2.64 -0.85 -1.54; Ga -1.24 1.19 2.69; O -1.78 2.14 -1.94; In 1.49 2.40 1.95", "its_own_atoms'_wavenumbers_cm⁻¹": [1541, 242, 214, 175, 141, 120], "to_add_for_a_free_energy_eV": {"against": "0.2 bar of O₂", "100 °C": 0.65}}, {"charge": "−1", "starting_structures": "17", "it_is": "a superoxide ion", "bonds": ["O–O at 1.315 Å"], "its_anions": [{"atom": "O", "its_metals_(and_how_many_O_each_has)": "Ga at 2.10 Å (5 O), In at 2.38 Å (4 O)", "Bader_charge_e": -0.45, "spin": 0.42}, {"atom": "O", "its_metals_(and_how_many_O_each_has)": "Zn at 2.06 Å (4 O)", "Bader_charge_e": -0.37, "spin": 0.47}], "from_the_chosen_site_Å": 3.08, "film's_change": {"furthest_move": "O by 3.54 Å", "move_over_0.5_Å": "9 O, 2 Ga, 2 Zn and 1 In", "bonds_broken": "2 In–O, 3 Ga–O and 5 Zn–O", "bonds_made": "3 In–O, 3 Ga–O and 9 Zn–O"}, "its_own_atoms'_wavenumbers_cm⁻¹": [1200, 430, 332, 236, 178, 145], "highest_filled_Kohn–Sham_level,_where_it's_over_the_valence_edge_and_lies_at_the_defect,_from_the_conduction_edge_eV": {"r²SCAN": -1.01, "HSE06": -2.24, "DD-PBE0": -3.26, "HSE06, relaxed": -2.04}, "of_which_the_images'_correction_in_r²SCAN_eV": 0.06, "to_add_for_a_free_energy_eV": {"against": "0.2 bar of O₂"}}, {"charge": "−2", "starting_structures": "41", "it_is": "a peroxide ion", "bonds": ["O–O at 1.467 Å"], "its_anions": [{"atom": "O", "its_metals_(and_how_many_O_each_has)": "Ga at 1.92 Å (4 O), In at 2.39 Å (4 O)", "Bader_charge_e": -0.7}, {"atom": "O", "its_metals_(and_how_many_O_each_has)": "Zn at 2.00 Å (4 O), Zn at 2.05 Å (3 O), In at 2.40 Å (5 O)", "Bader_charge_e": -0.73}], "from_the_chosen_site_Å": 3.23, "film's_change": {"furthest_move": "O by 3.73 Å", "move_over_0.5_Å": "9 O, 4 Zn, 1 In and 1 Ga", "bonds_broken": "2 In–O, 3 Ga–O and 9 Zn–O", "bonds_made": "3 In–O, 2 Ga–O and 9 Zn–O"}, "atoms_within_3.5_Å_xyz": "O 0.56 -0.35 -0.31; O -0.56 0.35 0.31; Ga -0.32 -1.46 -1.62; Zn -0.93 0.00 2.30; Zn -0.76 2.31 0.69; O -1.76 -2.10 -0.46; In -2.83 -0.44 0.17; O -1.61 -0.33 -2.44; O -0.36 -1.79 2.34; In 2.35 0.06 -1.84; O 0.70 -2.88 -1.01; O -0.34 3.01 -1.14; O 0.88 -0.72 -3.05; O -2.69 1.83 0.28; O 2.85 1.67 -0.63; O -0.78 1.83 2.74; Zn 1.53 3.02 -0.81; O 1.24 3.04 1.17", "its_own_atoms'_wavenumbers_cm⁻¹": [902, 481, 444, 342, 241, 228], "highest_filled_Kohn–Sham_level,_where_it's_over_the_valence_edge_and_lies_at_the_defect,_from_the_conduction_edge_eV": {"r²SCAN": -0.59, "HSE06": -1.75, "DD-PBE0": -2.75, "HISS": -2.74, "HSE06, relaxed": -1.66}, "of_which_the_images'_correction_in_r²SCAN_eV": 0.34, "to_add_for_a_free_energy_eV": {"against": "0.2 bar of O₂"}}], "between_the_charges'_forms_in_r²SCAN_Å": {"0 and −1": 4.4, "0 and −2": 4.5, "−1 and −2": 0.2}, "notes": ["Adding this defect and undoing it lowered the cell by 0.54 eV in r²SCAN, so the search began again from the lower cell, in which the chosen O may have moved, and all values are counted from that.", "At charge −2, a lower form was kept from the search before that. Its film's change may include the difference between the two cells.", "At charge 0, this is the form into which it settled while its hops were searched, 0.05 eV under the first search's lowest in r²SCAN.", "At charge −1, the film doesn't go back once the defect is undone, but in r²SCAN stays 0.07 eV over where it began."], "note_on_the_runs": "A run of rough relaxations has up to four, with the time of all and the steps of the longest.", "run_times": ["rough r²SCAN relaxations of a search, in our DFT code, 24 runs (164 atoms): 157 to 2,738 s each on 8 vCPUs (AMD EPYC, Intel Xeon).", "rough r²SCAN relaxations of a search, in our DFT code, 77 runs (162 to 164 atoms): 59 to 2,395 s each on 4 vCPUs (AMD EPYC, Intel Xeon).", "relaxations with a learned potential, and not DFT, 6 runs (164 atoms): 3 to 11 s each on one shared H100.", "r²SCAN relaxation and single point, in our DFT code, 12 runs (162 to 164 atoms): 164 to 644 s each on 8 vCPUs (AMD EPYC, Intel Xeon).", "r²SCAN relaxation and single point, in our DFT code, 2 runs (164 atoms): 327 to 543 s each on 16 vCPUs (AMD EPYC).", "single points in HSE06, DD-PBE0, HISS, with the search for lower states, in our DFT code, 8 runs (162 to 164 atoms): 42 to 184 s each on one H100.", "HSE06 relaxation and single point, in our DFT code, 8 runs (162 to 164 atoms): 23 to 81 s each on one H100.", "r²SCAN force constants by finite differences, in our DFT code, 8 runs (162 to 164 atoms): 229 to 2,931 s each on 8 vCPUs (AMD EPYC, Intel Xeon).", "the molecule O₂ in each method, in our DFT code (2 atoms): 54 s on one H200.", "rough r²SCAN relaxations of a search, in our DFT code (162 atoms): 8 s on one H200.", "single points in r²SCAN, HSE06, DD-PBE0, HISS, with the search for lower states, in our DFT code (162 atoms): 134 s on one H100.", "single points in HSE06, with the search for lower states, in our DFT code (162 atoms): 37 s on one H100.", "r²SCAN relaxation and single point, in our DFT code (162 atoms): 12 s on one H200."]}